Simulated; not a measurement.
{"fragment": "Ru(cyclo[CH2CHCHCHCHCH])", "formula": "RuC6H7", "face": "Ru(10-11)", "about": "Part of a network of reactions for the thermal atomic layer deposition of Ru on itself. The slab was cut from the crystal at rev-vdW-DF2's lattice (a = 2.711, c = 4.276 Å), and is 6.5 Å thick, with its lowest 50% of atoms held. In rev-vdW-DF2 its surface energy is 10% above that of the lowest face that was tried, (0001). In rev-vdW-DF2's tests of this slab with Cl, CO and an adatom, a finer k-mesh than the energies' moved an energy of adsorption by up to 0.02 eV (1.0%), a wider cell (where the site was the same) by 0.008 eV (0.4%), and more held layers by 0.09 eV (4.8%), where the percentages are of those energies' mean size.", "method": "Plane-wave PAW DFT. rev-vdW-DF2 made the structures and vibrations, from starts that learned potentials proposed, and r²SCAN+rVV10, optB88-vdW and RPBE are single points on those structures. optB88-vdW is close kin to rev-vdW-DF2, so their agreement shows little, and RPBE has no dispersion, so it binds large fragments too weakly. A star marks what is adsorbed. Each fragment is alone in its cell on a clean face, where a film that grows is crowded and rough. Energies are electronic, with no zero-point energy unless they say so. The slab is Ru56, with its lowest 28 atoms held, in a cell of 0.93 nm² by 25 Å, with a dipole correction. Its k-mesh is 2×2 shifted for structures and 3×3 for energies, which are extrapolated from a Gaussian smearing of 0.2 eV. Each energy had a search for lower electronic states. rev-vdW-DF2's also tested for a magnet, and the other methods have spin only where it found one. Free molecules and solids were relaxed in rev-vdW-DF2 too, in cells and meshes of their own, and each method has one cutoff for them and the slab. Atoms count as bonded within 1.22 times the sum of their covalent radii plus 0.1 Å, and hollows of different stacking aren't told apart. Wavenumbers are with the slab held still, so by the reduced mass the stretch of a bond to one of its atoms is too low, by up to about half where that atom is much the lighter.", "search": "The learned potential PET-MAD relaxed 112 starts, which were made by docking it at random sites. It then tried 96 changes to the lowest. Another learned potential relaxed 144 more starts. DFT relaxed 6 of the proposed structures. Its state came from none of those searches' starts, but from a second search or a saddle's descent.", "known_errors": ["Against 9 binding energies of H, O and small molecules on Ru, Rh and Ir, derived from measurements, the mean absolute error was 0.33 eV (29% of the mean size) in rev-vdW-DF2, 0.49 (43%) in r²SCAN+rVV10, 0.33 (29%) in optB88-vdW and 0.29 (25%) in RPBE. In rev-vdW-DF2, all of them were too strong. RPBE's error is mostly that of NH₃ and two alkanes, which it binds too weakly or not at all. In rev-vdW-DF2, 7 differences between them of over 0.2 eV (0.61 on average) were 25% off, and 100% had the right sign. So rev-vdW-DF2 missed our pass mark (0.2 eV and 25%, with differences under 50% off and 85% right in sign). Trends between faces are barely tested. No measured case had a halogen, a precursor or a large ligand, or was on Mo or a compound.", "In all 26 whole reactions that were checked against tabulated enthalpies (of metal halides, carbonyls and RuO₄), all four methods put the way from the gaseous precursor to the film too far uphill, by a mean 1.6 to 1.9 eV a molecule (47% to 57% of the mean size). Their spread doesn't show this error, and how it's shared among the steps is unknown.", "A random 75 early fragments were searched again, about three times as hard and from another seed. In rev-vdW-DF2 that found a state over 0.1 eV lower (3% of a mean formation energy) in 6 of them, by at most 0.8 eV. The larger ones among them had had about 50 to 65 starts on PET-MAD, where later ones have 112."], "first_starts_that_became_something_else_on_PET-MAD": {"Ru(cyclo[CCH2CHCHCHCH])* + H*": 1, "Ru(cyclo[CCHCHCH2CHCH])* + H*": 1}, "formation_energy_eV": {"reaction": "Ru(solid) + 6 CH4(g) → Ru(cyclo[CH2CHCHCHCHCH])* + 8.5 H2(g)", "rev-vdW-DF2": 4.82, "r²SCAN+rVV10": 5.31, "optB88-vdW": 4.89, "RPBE": 7.07, "range": "2.25 eV, 41% of their mean size (0.49 eV without RPBE)", "signs": "agree"}, "in_rev-vdW-DF2": {"bonded": "Ru to 5 Ru; C to 1 Ru (×4)", "bonds_to_the_slab_Å": {"Ru1–Ru(s)": [2.3, 2.37, 2.87, 2.88, 2.99], "C2–Ru(s)": [2.23], "C4–Ru(s)": [2.23], "C11–Ru(s)": [2.16], "C13–Ru(s)": [2.2]}, "own_bonds_Å": {"C2–C4": 1.44, "Ru1–C6": 2.13, "C4–C6": 1.47, "C6–C8": 1.53, "C8–C11": 1.52, "C2–C13": 1.47, "C11–C13": 1.44}, "bader_charge_e": -0.38, "bader_charges_e": {"Ru1": 0.11, "C2": -0.16, "C4": -0.1, "C6": -0.15, "C8": 0.06, "C11": -0.11, "C13": -0.16}, "work_function_eV": {"clean": 5.2, "with_it": 4.15}, "d_band_centre_of_the_bonded_atoms_when_clean_eV": -1.38, "largest_move_of_a_slab_atom_Å": 0.17, "wavenumbers_cm-1": "63 102 141 168 185 213 238 314 359 378 461 518 524 538 751 781 787 820 840 877 896 924 950 1002 1032 1083 1098 1167 1224 1252 1301 1331 1354 1367 1413 2738 2749 2834 2872 2932 3015 3047", "poses_and_their_eV_above_it_on_the_structures_mesh": [["Ru to 5 Ru; C to 1 Ru (×4)", 0.0], ["Ru to 4 Ru; C to 1 Ru (×5)", 0.11], ["Ru to 4 Ru; C to 1 Ru (×2); C to 2 Ru", 0.3], ["Ru to 4 Ru; C to 2 Ru; C to 1 Ru", 0.37], ["Ru to 4 Ru", 0.5], ["Ru to 4 Ru; C to 1 Ru (×2); C to 2 Ru", 0.53]], "structure_Å": "Ru1 0.00 0.00 1.44; C2 3.87 0.52 1.81; H3 4.87 0.03 1.91; C4 2.75 -0.20 2.34; H5 2.92 -1.24 2.64; C6 1.54 0.47 2.83; H7 1.08 -0.07 3.69; C8 1.66 1.97 3.09; H9 0.68 2.47 2.99; H10 1.95 2.10 4.16; C11 2.70 2.70 2.26; H12 2.86 3.74 2.59; C13 3.87 2.00 1.79; H14 4.87 2.49 1.92; Ru(s) 0.39 1.44 -0.32; Ru(s) 0.37 -1.60 -0.27; Ru(s) -2.18 1.28 0.08; Ru(s) -2.23 -1.44 0.07; Ru(s) 2.56 -0.11 0.13; Ru(s) 2.64 2.70 0.10"}, "notes_on_the_results": {"doubts": ["It has a ring that lies on the slab, and holds its Ru by only one carbon, so it's well on the way to splitting."]}, "run_times": ["a search for a fragment's poses with the learned potential PET-MAD (70 atoms): 567 s on 16 vCPUs (Intel Xeon).", "relaxations with a learned potential, and not DFT (70 atoms): 23 s on one shared H100.", "rev-vdW-DF2 relaxation of a slab, 7 runs (56 to 70 atoms): 27 to 396 s each on 16 vCPUs (AMD EPYC, Intel Xeon).", "rev-vdW-DF2 single point on a slab, with a search for lower electronic states, 3 runs (56 to 70 atoms): 19 to 596 s each on 16 vCPUs (AMD EPYC, Intel Xeon).", "r²SCAN+rVV10 single point on a slab, with a search for lower electronic states, 2 runs (56 to 70 atoms): 107 to 159 s each on 16 vCPUs (AMD EPYC).", "optB88-vdW single point on a slab, with a search for lower electronic states, 2 runs (56 to 70 atoms): 68 to 102 s each on 16 vCPUs (Intel Xeon).", "RPBE single point on a slab, with a search for lower electronic states, 2 runs (56 to 70 atoms): 29 to 50 s each on 16 vCPUs (AMD EPYC, Intel Xeon).", "rev-vdW-DF2 force constants of an adsorbate by finite differences in the DFT code, 3 runs (70 atoms): 494 to 634 s each on 16 vCPUs (AMD EPYC, Intel Xeon)."]}